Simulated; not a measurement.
{"formula": "Fr3RbF4", "space_group": "Cmmm", "property": "refractive index and optical absorption", "method": {"name": "r²SCAN with spin–orbit coupling, by independent particles, with the shift that would give HSE06's gap without the coupling, and without excitons, local fields or phonons", "program": "dft", "known_error": "In our tests it missed 15 measured gaps of compounds of Tl, Pb or Bi by 0.4 eV on average, mostly too low, and eight refractive indices were 4% too high."}, "notes": ["Each transition is smeared by 0.1 eV, which limits how well an onset is placed.", "The onsets rest on HSE06's gap, which is too narrow in such halides, and leave out excitons, which lower a real edge and so take back part of that error. In our tests on five, that gap lay from 1.5 eV under the measured edge of absorption to 0.3 above it.", "The remaining notes are on the crystal's structure and ground state.", "Nearly all the compounds of Fr from which the hull is built are copies of like elements' compounds, so a missing competing phase is likelier than usual.", "The gap of a halide in r²SCAN is typically 25 to 35% too narrow, by our tests.", "With spin–orbit coupling a gap in r²SCAN is usually too narrow, so it needn't be nearer the real one than the gap without."], "structure": {"cell": {"a": 8.552, "b": 12.079, "c": 4.274}, "sites": [["Fr", "2a", 0, 0, 0], ["Fr", "4f", 0.25, 0.25, 0.5], ["Rb", "2b", 0.5, 0, 0], ["F", "4h", 0.2644, 0, 0.5], ["F", "4i", 0, 0.2588, 0]], "relaxed_in": "r²SCAN", "starting_structure": "a guess, made by putting other elements into another crystal's structure, with its cell estimated from like compounds, by learned potentials and a fit to DFT's volumes"}, "values": {"refractive_index_at_long_wavelengths": 1.56, "electronic_permittivity": 2.45, "refractive_index_at_589_nm": 1.58, "birefringence_at_long_wavelengths": 0.003, "birefringence_at_589_nm": 0.003, "abbe_number": 66, "onset_of_direct_absorption_at_1_per_μm_eV": 6.56, "onset_above_band_gap_eV": 0.51, "onset_of_direct_absorption_at_10_per_μm_eV": 7.69, "direct_absorption_at_589_nm_per_μm": 0, "efficiency_of_an_ideal_solar_cell_0.5_μm_thick_by_direct_absorption_percent": 0.0}, "ground_state": {"method": "r²SCAN", "program": "dft", "energy_above_hull_meV_per_atom": 14, "magnetic_order": "none"}, "notes_on_the_results": {"notes": ["Every transition is moved up by 1.06 eV, which without the coupling would make the least direct gap 6.35 eV, as in HSE06. The coupling narrows r²SCAN's least direct gap by 0.18 eV, to 5.11 eV, which the shift makes 6.17 eV. It narrows r²SCAN's band gap by 0.24 eV, and the same change turns the 6.29 eV in HSE06 into 6.05 eV.", "Direct absorption that is under 1 per μm, but can still matter in a thick piece, begins at the least direct gap of 6.17 eV.", "Some polarisation reaches 1 per μm at 6.52 eV, and at 6.65 eV all of them do, a spread of 0.13 eV. By axis, it is first reached at 6.57 eV along a, 6.52 eV along b and 6.65 eV along c.", "Up to 13 eV, the mean ε₂, smoothed by 0.1 eV, has a peak of 4.0 at 11.6 eV.", "Without the coupling, by the same functional and shift, absorption would reach 1 per μm at 6.77 eV, which is 0.48 eV above its band gap of 6.29 eV; the index at 589 nm would be 1.57; the Abbe number would be 71.1; a film's efficiency would be 0.0%."]}, "run_times": {"this_property": ["r²SCAN single point (8 atoms, 54 k-points): 9 s on 4 vCPUs (Intel Xeon).", "HSE06 single point with band energies (8 atoms, 45 k-points, bands at 6 k-points): 8 s on 16 vCPUs (AMD EPYC).", "r²SCAN+SOC single point with band energies (8 atoms, 54 k-points, with a search for the band edges over many further k-points): 75 s on 16 vCPUs (AMD EPYC).", "r²SCAN+SOC single point with independent-particle optics (8 atoms, 54 k-points, 3,456-point k-mesh for the optics, 80 empty bands): 23 min on 16 vCPUs (AMD EPYC).", "r²SCAN single point with independent-particle optics (8 atoms, 54 k-points, 3,456-point k-mesh for the optics, 40 empty bands): 2.6 min on 16 vCPUs (Intel Xeon).", "r²SCAN single point with independent-particle optics (8 atoms, 80 k-points, 40 empty bands, k·p interpolation between the k-points): 7.5 min on 4 vCPUs (Intel Xeon).", "Together these used 7.6 vCPU-hours."]}}